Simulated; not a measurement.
{"formula": "BaSr2Sn3O9", "space_group": "C2", "property": "elastic stiffness", "method": {"name": "r²SCAN, from the stresses under small strains with the atoms relaxed, at 0 K", "program": "dft", "known_error": "In our tests of r²SCAN on semiconductors and insulators without moments, the bulk modulus was typically 6% from the measured one (167 crystals), and the shear modulus 4%, mostly too high (57)."}, "notes": ["The values leave out spin–orbit coupling.", "The remaining notes are on the crystal's structure and ground state.", "The gap of an oxide of Zn, Cd, In or tetravalent Sn in r²SCAN is often half the real one."], "caution": "Some of these results are doubtful; see the notes after them.", "values": {"bulk_modulus_GPa": null, "shear_modulus_GPa": null, "young_modulus_GPa": null, "poisson_ratio": null, "elastically_stable": null, "elastic_constants_GPa": null, "density_g_per_cm3": 6.63}, "structure": {"cell": {"a": 9.973, "b": 5.794, "c": 14.083, "beta": 90.25}, "sites": [["Ba", "4c", 0.1668, 0, 0.3327], ["Sr", "2a", 0, 0.4984, 0], ["Sr", "2b", 0, 0.5067, 0.5], ["Sr", "4c", 0.1668, 0.0087, 0.8353], ["Sn", "4c", 0.0004, 0.5018, 0.7523], ["Sn", "4c", 0.1664, 0.0024, 0.082], ["Sn", "4c", 0.1665, 0.001, 0.584], ["O", "2a", 0, 0.9348, 0], ["O", "2b", 0, 0.0611, 0.5], ["O", "4c", 0.0564, 0.2439, 0.1556], ["O", "4c", 0.0667, 0.7457, 0.6569], ["O", "4c", 0.0993, 0.2464, 0.6781], ["O", "4c", 0.1078, 0.7383, 0.1705], ["O", "4c", 0.1666, 0.4597, 0.3319], ["O", "4c", 0.1661, 0.5688, 0.8359], ["O", "4c", 0.2214, 0.2623, 0.9906], ["O", "4c", 0.229, 0.7417, 0.4938]], "relaxed_in": "r²SCAN", "starting_structure": "a calculated one from the Materials Project"}, "ground_state": {"method": "r²SCAN", "program": "dft", "energy_above_hull_meV_per_atom": 11, "magnetic_order": "none"}, "notes_on_the_results": {"notes": ["A strain of about 1% moves atoms by up to 0.32 Å, too far for the stresses to be taken as linear in it, so there are no reliable elastic constants. The crystal is very soft along that motion, or unstable. Atoms of the site O4, counting that element's sites in the structure's order, move furthest, one of them roughly along [1−11], under the strain ε₂ = −1%, ε₄ = +1.5% (x along a and y in the plane of a and b).", "A linear fit to the stresses all the same gives, in GPa, C₁₁ = 257, C₁₂ = 120, C₁₃ = 111, C₂₂ = 268, C₂₃ = 96.7, C₃₃ = 261, C₄₄ = 49.8, C₅₅ = 96.0, C₆₆ = 69.2, C₁₅ = 0.7, C₂₅ = 1.9, C₃₅ = −4.0, C₄₆ = 33.3 (atoms relaxed under strains of about 1%, x along a and y in the plane of a and b). Hill's mean of those gives a bulk modulus of 160 GPa and a shear modulus of 65.2 GPa. These numbers may be far off, and don't count as results."]}, "run_times": {"this_property": ["r²SCAN relaxation in a fixed cell for the elastic constants, 8 runs (30 atoms, 42 k-points): from 32 s (5 steps) to 68 s (8 steps) on 16 vCPUs (AMD EPYC), summing to 6.2 min."]}}